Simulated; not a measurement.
{"formula": "La6Sb3As2Se", "space_group": "C2/m", "property": "plasma frequency and Fermi velocity", "method": {"name": "r²SCAN+rVV10", "program": "The DFT code and BoltzTraP2 26.3.1", "known_error": "In our tests on 28 metals, its plasma frequencies missed the measured ones by 13% in the median and were mostly too high, most of all in the magnets Fe and FeSn, at 1.7 and 2.6 times the measured."}, "notes": ["BoltzTraP2 interpolated the bands from 1171 irreducible k-points. The sums over the Fermi surface are at 300 K, without spin–orbit coupling. The plasma frequency is Drude's, unscreened. All electrons are taken to have one mean free path λ, which isn't calculated. Correlations that make electrons heavier are left out."], "values": {"plasma_frequency_eV": 2.67, "rms_fermi_velocity_1e5_m_per_s": 6.21, "resistivity_times_mean_free_path_1e-16_ohm_m2": 43.4, "lowest_plasma_frequency_eV": 2.5, "highest_plasma_frequency_eV": 2.78, "resistivity_times_mean_free_path_along_best_axis_1e-16_ohm_m2": 39.4, "resistivity_times_mean_free_path_along_worst_axis_1e-16_ohm_m2": 50.6}, "structure": {"cell": {"a": 19.536, "b": 4.477, "c": 8.972, "beta": 103.35}, "sites": [["La", "4i", 0.166, 0, 0.5936], ["La", "4i", 0.1702, 0, 0.0754], ["La", "4i", 0.496, 0, 0.2519], ["Sb", "2a", 0, 0, 0], ["Sb", "4i", 0.3349, 0, 0.6661], ["As", "4i", 0.334, 0, 0.1681], ["Se", "2c", 0, 0, 0.5]], "relaxed_in": "r²SCAN+rVV10", "starting_structure": "a calculated one from the Alexandria database"}, "ground_state": {"method": "r²SCAN+rVV10", "program": "dft", "energy_above_hull_meV_per_atom": 19, "magnetic_order": "none"}, "notes_on_the_results": {"notes": ["The plasma frequency is 2.78 eV along b, 2.72 at 6° from the normal to the ab plane and 2.50 at 6° from a, with a root mean square of 2.67. On their own k-mesh, these sums have 0.23 states per eV and atom at the Fermi level.", "The resistivity times λ is 39.4 × 10⁻¹⁶ Ω m² along b, 41.7 at 5° from the normal to the ab plane and 50.6 at 5° from a, with a harmonic mean of 43.4."]}, "run_times": {"this_property": ["r²SCAN+rVV10 single point with band energies, 7 runs (12 atoms, 135 k-points): from 19 s (bands at 69 k-points) to 1.7 min (bands at 1,171 k-points) on 16 vCPUs (AMD EPYC), summing to 5.1 min.", "BoltzTraP2, band interpolation and Boltzmann transport, 4 runs (12 atoms, 3 bands): from 3 s (69 irreducible k-points) to 8 s (1,171 irreducible k-points) on 4 vCPUs (AMD EPYC), summing to 18 s.", "Together these used 83 vCPU-minutes."]}}